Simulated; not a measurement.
{"material": "TiN(001) on Pt₂Si(100) (ThH₂ structure)", "family": "metal films on silicides and a germanide", "design": {"metal": "TiN(001)", "substrate": "Pt2Si(100)"}, "interface": "TiN(001) on Pt₂Si(100) (ThH₂ structure)", "metal_structure": "rock salt", "model": "A clean film on a clean face, at 0 K. It is strained to a common cell with at least six of its atoms to a layer, and never to a smaller one or a multiple of that, even where the two lattices match, so it usually meets the face at many different sites. The work of adhesion is the work to part them, or twice the metal's surface energy if that is less. The contact angle follows from it by the Young–Dupré equation.", "method": "r²SCAN+rVV10 with PAW at 450 eV, in the DFT code. The learned potential PET-MAD searched for the face's reconstruction and the film's placing, and DFT relaxed the lowest that it found, with the ceramic's lower half held and the film's outer layers rigid. There is no dipole correction. Each material's crystal and surface energy, and an insulator's band edges, were calculated once beforehand, and aren't among this design's timed runs.", "check_against_measurements": {"summary": "No measurement of wetting was found for these crystals, so the values are unchecked. On insulating oxides and halides, the same method's changes were 0.73 J/m² off, against 0.84 for predicting none.", "properties": {}}, "warnings": ["The film is perfectly ordered, and none of its elements is let gather at a face. Its contact angle is only formal."], "work_of_adhesion_J_per_m2": 1.97, "work_to_part_J_per_m2": 1.97, "work_to_part_before_sides_relax_J_per_m2": 2.72, "work_to_part_by_PET_MAD_J_per_m2": 1.16, "contact_angle_degrees": 84, "metal_surface_energy_J_per_m2": 1.78, "ceramic_surface_energy_mean_of_both_faces_J_per_m2": 2.01, "first_layer_above_highest_ceramic_atom_angstrom": 2.07, "first_layer_to_nearest_ceramic_atom": {"N–Pt": {"least_angstrom": 3.13, "mean_angstrom": 3.33}, "N–Si": {"least_angstrom": 1.95, "mean_angstrom": 3.46}, "Ti–Pt": {"least_angstrom": 2.65, "mean_angstrom": 2.81}, "Ti–Si": {"least_angstrom": 2.92, "mean_angstrom": 3.0}}, "in_the_top_angstrom_of_a_cell_of_the_bare_face": "1 Si and 2 Pt", "area_angstrom2": 70.0, "film_principal_strains": [-0.0071, -0.0123], "angle_as_laid_between_film_shortest_in_plane_bond_and_face_shortest_repeat_degrees": 45.1, "k_mesh": [4, 2, 1], "crystals": ["Pt₂Si is indexed in I4/mmm, with a = 3.935 Å, c = 5.933 Å, as DFT relaxed it. It started from the Crystallography Open Database's entry 1539010, which PET-MAD relaxed first."], "structure_relaxed_by_PET_MAD": {"cell_angstrom": [[0.0, 5.933, 0.0], [-11.804, 0.0, 0.0], [0.0, 0.0, 28.065]], "elements": ["Pt", "Pt", "Pt", "Pt", "Pt", "Pt", "Si", "Si", "Si", "Pt", "Pt", "Pt", "Pt", "Pt", "Pt", "Si", "Si", "Si", "Pt", "Pt", "Pt", "Pt", "Pt", "Pt", "Si", "Si", "Si", "Pt", "Pt", "Pt", "Pt", "Pt", "Pt", "Si", "Si", "Si", "Pt", "Pt", "Pt", "Pt", "Pt", "Pt", "Si", "Si", "Si", "Ti", "Ti", "Ti", "Ti", "Ti", "Ti", "Ti", "Ti", "N", "N", "N", "N", "N", "N", "N", "N", "Ti", "Ti", "Ti", "Ti", "Ti", "Ti", "Ti", "Ti", "N", "N", "N", "N", "N", "N", "N", "N", "Ti", "Ti", "Ti", "Ti", "Ti", "Ti", "Ti", "Ti", "N", "N", "N", "N", "N", "N", "N", "N", "Ti", "Ti", "Ti", "Ti", "Ti", "Ti", "Ti", "Ti", "N", "N", "N", "N", "N", "N", "N", "N"], "positions_angstrom": [[-5.905, 4.548, 5.615], [-1.97, 4.548, 5.615], [-9.839, 4.548, 5.615], [-5.905, 1.379, 5.616], [-1.97, 1.379, 5.616], [-9.839, 1.379, 5.616], [-7.872, 5.931, 5.5], [-3.938, 5.931, 5.5], [-0.003, 5.931, 5.5], [-7.871, 1.495, 7.544], [-3.936, 1.495, 7.544], [-0.002, 1.495, 7.544], [-7.871, 4.436, 7.544], [-3.936, 4.436, 7.544], [-0.002, 4.436, 7.544], [-5.904, 2.966, 7.466], [-1.969, 2.966, 7.466], [-9.838, 2.966, 7.466], [-5.902, 4.45, 9.503], [-1.967, 4.45, 9.503], [-9.836, 4.45, 9.503], [-5.902, 1.483, 9.503], [-1.967, 1.483, 9.503], [-9.836, 1.483, 9.503], [-7.869, 0.0, 9.503], [-3.935, 0.0, 9.503], [0.0, 0.0, 9.503], [-7.868, 1.478, 11.466], [-3.943, 1.5, 11.474], [0.003, 1.504, 11.465], [-7.869, 4.457, 11.468], [-3.946, 4.433, 11.474], [0.001, 4.429, 11.466], [-5.926, 2.968, 11.556], [-1.972, 2.968, 11.571], [-9.813, 2.968, 11.545], [-5.961, 4.561, 13.464], [-1.967, 4.503, 13.503], [-9.798, 4.563, 13.446], [-5.96, 1.379, 13.465], [-1.965, 1.436, 13.506], [-9.795, 1.38, 13.449], [-7.889, 5.937, 14.148], [-3.94, 5.937, 13.408], [-0.003, 5.937, 13.395], [-18.226, 4.419, 16.151], [-15.301, 4.458, 16.126], [-12.389, 4.456, 16.144], [-21.254, 4.419, 16.133], [-18.225, 7.454, 16.15], [-15.301, 7.412, 16.126], [-12.39, 7.417, 16.143], [-21.255, 7.454, 16.132], [-16.769, 5.936, 16.296], [-13.843, 5.936, 16.332], [-10.919, 5.936, 16.272], [-19.735, 5.937, 16.077], [-16.764, 2.969, 16.194], [-13.846, 2.97, 16.247], [-10.916, 2.97, 16.192], [-19.742, 2.97, 16.218], [-19.746, 5.938, 18.32], [-16.79, 5.937, 18.336], [-13.845, 5.937, 18.352], [-10.894, 5.937, 18.33], [-19.747, 2.97, 18.324], [-16.796, 2.97, 18.338], [-13.845, 2.97, 18.349], [-10.888, 2.97, 18.336], [-18.271, 4.457, 18.277], [-15.316, 4.449, 18.284], [-12.367, 4.449, 18.283], [-21.216, 4.458, 18.27], [-18.271, 7.416, 18.277], [-15.316, 7.424, 18.283], [-12.367, 7.424, 18.283], [-21.216, 7.415, 18.27], [-18.269, 4.454, 20.452], [-15.318, 4.454, 20.452], [-12.368, 4.454, 20.452], [-21.22, 4.454, 20.452], [-18.269, 7.42, 20.452], [-15.318, 7.42, 20.452], [-12.368, 7.42, 20.452], [-21.22, 7.42, 20.452], [-16.794, 5.937, 20.452], [-13.843, 5.937, 20.452], [-10.892, 5.937, 20.452], [-19.745, 5.937, 20.452], [-16.794, 2.971, 20.452], [-13.843, 2.971, 20.452], [-10.892, 2.971, 20.452], [-19.745, 2.971, 20.452], [-19.745, 5.937, 22.564], [-16.794, 5.937, 22.564], [-13.843, 5.937, 22.564], [-10.892, 5.937, 22.564], [-19.745, 2.971, 22.564], [-16.794, 2.971, 22.564], [-13.843, 2.971, 22.564], [-10.892, 2.971, 22.564], [-18.269, 4.454, 22.564], [-15.318, 4.454, 22.564], [-12.368, 4.454, 22.564], [-21.22, 4.454, 22.564], [-18.269, 7.42, 22.564], [-15.318, 7.42, 22.564], [-12.368, 7.42, 22.564], [-21.22, 7.42, 22.564]]}, "structure_relaxed_by_DFT": {"cell_angstrom": [[0.0, 5.933, 0.0], [-11.804, 0.0, 0.0], [0.0, 0.0, 28.065]], "elements": ["Pt", "Pt", "Pt", "Pt", "Pt", "Pt", "Si", "Si", "Si", "Pt", "Pt", "Pt", "Pt", "Pt", "Pt", "Si", "Si", "Si", "Pt", "Pt", "Pt", "Pt", "Pt", "Pt", "Si", "Si", "Si", "Pt", "Pt", "Pt", "Pt", "Pt", "Pt", "Si", "Si", "Si", "Pt", "Pt", "Pt", "Pt", "Pt", "Pt", "Si", "Si", "Si", "Ti", "Ti", "Ti", "Ti", "Ti", "Ti", "Ti", "Ti", "N", "N", "N", "N", "N", "N", "N", "N", "Ti", "Ti", "Ti", "Ti", "Ti", "Ti", "Ti", "Ti", "N", "N", "N", "N", "N", "N", "N", "N", "Ti", "Ti", "Ti", "Ti", "Ti", "Ti", "Ti", "Ti", "N", "N", "N", "N", "N", "N", "N", "N", "Ti", "Ti", "Ti", "Ti", "Ti", "Ti", "Ti", "Ti", "N", "N", "N", "N", "N", "N", "N", "N"], "positions_angstrom": [[-5.905, 4.548, 5.615], [-1.97, 4.548, 5.615], [-9.839, 4.548, 5.615], [-5.905, 1.379, 5.616], [-1.97, 1.379, 5.616], [-9.839, 1.379, 5.616], [-7.872, 5.931, 5.5], [-3.938, 5.931, 5.5], [-0.003, 5.931, 5.5], [-7.871, 1.495, 7.544], [-3.936, 1.495, 7.544], [-0.002, 1.495, 7.544], [-7.871, 4.436, 7.544], [-3.936, 4.436, 7.544], [-0.002, 4.436, 7.544], [-5.904, 2.966, 7.466], [-1.969, 2.966, 7.466], [-9.838, 2.966, 7.466], [-5.902, 4.45, 9.503], [-1.967, 4.45, 9.503], [-9.836, 4.45, 9.503], [-5.902, 1.483, 9.503], [-1.967, 1.483, 9.503], [-9.836, 1.483, 9.503], [-7.869, 0.0, 9.503], [-3.935, 0.0, 9.503], [0.0, 0.0, 9.503], [-7.868, 1.475, 11.464], [-3.948, 1.506, 11.478], [0.006, 1.509, 11.469], [-7.868, 4.458, 11.463], [-3.948, 4.43, 11.479], [0.007, 4.426, 11.47], [-5.942, 2.967, 11.547], [-1.972, 2.968, 11.554], [-9.796, 2.967, 11.54], [-5.954, 4.558, 13.442], [-1.964, 4.495, 13.483], [-9.799, 4.561, 13.427], [-5.953, 1.38, 13.442], [-1.964, 1.443, 13.483], [-9.799, 1.378, 13.428], [-7.884, 5.936, 14.051], [-3.925, 5.935, 13.439], [-0.014, 5.935, 13.426], [-18.221, 4.42, 16.069], [-15.296, 4.457, 16.061], [-12.39, 4.453, 16.077], [-21.258, 4.42, 16.049], [-18.221, 7.456, 16.068], [-15.297, 7.416, 16.061], [-12.39, 7.422, 16.077], [-21.259, 7.455, 16.049], [-16.768, 5.937, 16.24], [-13.842, 5.937, 16.278], [-10.92, 5.937, 16.218], [-19.734, 5.937, 15.995], [-16.752, 2.971, 16.148], [-13.845, 2.971, 16.221], [-10.928, 2.971, 16.142], [-19.74, 2.971, 16.152], [-19.742, 5.937, 18.17], [-16.789, 5.937, 18.238], [-13.843, 5.937, 18.247], [-10.89, 5.937, 18.234], [-19.745, 2.971, 18.234], [-16.797, 2.97, 18.241], [-13.843, 2.97, 18.24], [-10.882, 2.971, 18.24], [-18.267, 4.453, 18.216], [-15.316, 4.451, 18.231], [-12.367, 4.451, 18.23], [-21.218, 4.454, 18.21], [-18.267, 7.421, 18.215], [-15.316, 7.423, 18.231], [-12.366, 7.423, 18.23], [-21.218, 7.42, 18.21], [-18.268, 4.454, 20.381], [-15.316, 4.454, 20.381], [-12.366, 4.454, 20.381], [-21.218, 4.454, 20.381], [-18.268, 7.42, 20.381], [-15.316, 7.42, 20.381], [-12.366, 7.42, 20.381], [-21.218, 7.42, 20.381], [-16.792, 5.937, 20.382], [-13.841, 5.937, 20.382], [-10.89, 5.937, 20.382], [-19.743, 5.937, 20.382], [-16.792, 2.971, 20.382], [-13.841, 2.971, 20.382], [-10.89, 2.971, 20.382], [-19.743, 2.971, 20.382], [-19.743, 5.937, 22.494], [-16.792, 5.937, 22.494], [-13.841, 5.937, 22.494], [-10.89, 5.937, 22.494], [-19.743, 2.971, 22.494], [-16.792, 2.971, 22.494], [-13.841, 2.971, 22.494], [-10.89, 2.971, 22.494], [-18.268, 4.454, 22.494], [-15.316, 4.454, 22.494], [-12.366, 4.454, 22.494], [-21.218, 4.454, 22.494], [-18.268, 7.42, 22.494], [-15.316, 7.42, 22.494], [-12.366, 7.42, 22.494], [-21.218, 7.42, 22.494]]}, "notes_on_the_results": {"warnings": ["The ceramic's highest atom, from which the height is taken, is one Si that stands 0.54 Å higher than the top of the bare face. It needn't have risen alone."]}, "run_times": ["search of a film's placings with PET-MAD (109 atoms): 115 s on 16 vCPUs (AMD EPYC).", "r²SCAN+rVV10 relaxation of a slab, 5 runs (45 to 109 atoms): 20 to 168 s each on 16 vCPUs (AMD EPYC, Intel Xeon)."]}